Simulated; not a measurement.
{"material": "amorphous SiO₂/largely crystalline HfO₂ with an oxide layer of 75% Sr and 25% Sn", "family": "dipole layers between amorphous silica and largely crystalline hafnia", "design": {"dopant": "Sr", "codopant": "Sn", "share": 25}, "added_cations_1e14_per_cm2": {"Sn": 1.81, "Sr": 5.44}, "method": "Learned potentials made this structure. NEP89 quenched the two films, and PET-MAD relaxed them, and then, with every mass set to 25 u, melted the middle of the stack at 5000 K, held it at 3200 K for 4.5 ps, cooled it to 1400 K in 9 ps and then to 100 K, and relaxed it. r²SCAN at 500 eV (PAW, Γ point, dipole correction) then relaxed it for up to 12 steps, towards 0.12 eV/Å. Atoms tagged 0 stayed where the potentials put them, and those tagged 2 moved as one body. The undoped stacks' and crystalline oxides' values were calculated beforehand in the DFT code, with the same PAW files. A threshold shift is the vacuum step of a blank, which is the same stack with a layer of HfO₂, less this stack's.", "check_against_measurements": "This method missed its check: for six elements, differences between mean shifts were 0.32 V off, where 0.25 was allowed and predicting no change gives 0.44. That supports a large change's direction, and not its size. The other quantities are unchecked. No measured shift was compared for Sn. Measured with Sr alone, in other stacks: the most negative of five caps of unknown dose (Kirsch et al., Applied Physics Letters, 2008), whose shifts were 0.25 to 0.6 V in size (Sivasubramani et al., VLSI Symposium 2007).", "limits": "There is no silicon channel, gate metal or fixed charge, and the layer was put at the interface by hand. The potentials have no explicit long-range electrostatics. PET-MAD's energies favour large dipoles more than r²SCAN's do, so it probably exaggerates differences between layers. The slab's free faces can set its gap. The melt's height is fixed by an assumed volume for each oxide, which the added thickness mostly repeats.", "note": "This is one small glass. Its step scatters from glass to glass by 0.6 to 1.2 V, depending on the layer, so only the mean of many is a prediction. A state's shares are as the DFT code divides it among the atoms, and another division would give other shares.", "zero_of_the_shifts": "The blank only adds HfO₂ to HfO₂, which should shift nothing, yet its vacuum step lies 0.26 ± 0.05 V from that of the stack with no layer, for an unknown cause. So the zero of these shifts is unsure by about that much, and those from the blank were mostly more negative than the measured ones.", "threshold_shift_of_all_cells_V": {"mean": -0.89, "standard_error": 0.088, "cells": 121, "mean_from_the_stack_with_no_layer": -0.623}, "r2SCAN": {"vacuum_step_hafnia_less_silica_eV": -1.76, "slab_gap_eV": 3.413, "highest_filled_state_shares": {"O": 0.95, "Si": 0.03, "Hf": 0.0, "Sr": 0.01, "Sn": 0.0}, "lowest_empty_state_shares": {"O": 0.58, "Si": 0.01, "Hf": 0.16, "Sr": 0.03, "Sn": 0.22}, "threshold_shift_V": 0.81, "largest_force_left_eV_per_angstrom": 0.115, "dopants": {"Sn": {"effective_coordination_number": 4.39, "oxygen_bond_angstrom": 1.992, "share_of_its_oxygens_on_Si": 0.11, "share_of_its_oxygens_on_Hf": 0.78}, "Sr": {"effective_coordination_number": 5.27, "oxygen_bond_angstrom": 2.561, "share_of_its_oxygens_on_Si": 0.39, "share_of_its_oxygens_on_Hf": 0.77}}, "Si_O_Si_bridges": 42, "oxygens_on_one_Si": 12, "O_O_bonds": 0}, "structure_from_the_learned_potentials": {"cell_angstrom": [10.5, 10.5, 29.0], "elements": "O O O O Si O O Si O O O Si O O Si O O Si O O O O O O O O O O Si O Si O Si O O Si O Si O O O O Si O Si O O Si O O Si Si Si O O Si O O O O O Si Si O Si Si O Si Si Si O O O O O O O O O O Hf Hf Hf Hf Hf O Hf O O Hf Hf O O O O O O O O Hf O O O Hf Hf O Hf O O Hf Hf O Hf O O Hf O O O O O O Hf O O Hf Hf Hf O O Hf Hf Hf O Hf O O O O O O O O O O Sr O Sn Sr Sn O O Sr O O Sr Sr O O O Sr O", "tags": "010000101011000010001100101101100111011101101010101010001111111000110110212121212221211122121222221122121221111222212111122112112111222211111221111111111111111111", "positions_angstrom": [[1.927, 1.31, 7.557], [6.766, 9.094, 11.455], [3.949, 4.829, 5.786], [0.362, 1.265, 5.436], [1.901, 1.433, 5.924], [4.692, 8.739, 5.302], [6.046, 6.651, 11.762], [2.369, 4.428, 5.916], [9.195, 0.069, 11.687], [0.579, 6.617, 7.36], [9.525, 7.769, 13.657], [7.087, 5.32, 11.551], [9.398, 4.539, 7.137], [5.057, 4.369, 7.987], [8.849, 8.543, 5.982], [2.846, 0.21, 5.41], [4.422, 0.757, 11.74], [0.757, 1.27, 8.674], [10.086, 7.746, 5.26], [2.122, 8.178, 5.781], [8.991, 9.334, 15.667], [0.568, 6.497, 11.876], [7.41, 8.107, 5.349], [7.438, 3.297, 8.362], [5.152, 2.605, 9.843], [5.612, 6.641, 6.596], [4.889, 8.116, 9.706], [0.796, 9.127, 12.126], [5.364, 5.053, 6.556], [8.604, 5.798, 11.336], [6.925, 3.064, 16.341], [6.166, 9.104, 7.42], [8.04, 3.655, 6.885], [2.14, 3.533, 12.018], [0.047, 5.216, 9.485], [8.597, 8.256, 9.097], [9.86, 1.13, 7.869], [9.038, 7.712, 15.258], [8.129, 2.381, 15.462], [0.974, 2.542, 9.653], [2.357, 2.89, 5.362], [8.258, 9.791, 9.461], [6.208, 7.798, 10.611], [6.804, 4.389, 6.075], [0.866, 2.77, 11.282], [1.598, 4.3, 7.372], [3.705, 3.097, 14.596], [5.981, 8.136, 6.112], [6.961, 1.16, 10.94], [1.528, 5.65, 5.161], [5.315, 1.142, 10.518], [9.491, 1.085, 6.282], [6.037, 3.707, 9.092], [8.904, 10.156, 5.83], [3.611, 9.394, 7.608], [0.962, 7.053, 5.843], [6.848, 4.349, 12.776], [9.816, 7.676, 9.974], [7.303, 7.367, 9.504], [0.682, 10.468, 9.712], [6.486, 4.783, 10.17], [7.786, 10.279, 10.926], [0.493, 7.73, 12.937], [8.875, 8.168, 7.556], [4.966, 9.235, 8.499], [0.256, 5.11, 7.875], [1.659, 7.754, 14.065], [10.014, 6.201, 10.67], [3.306, 9.262, 6.008], [0.311, 10.423, 11.302], [5.237, 0.122, 9.253], [8.444, 2.309, 6.062], [2.543, 6.618, 23.777], [2.432, 0.187, 20.205], [2.539, 1.369, 23.78], [2.285, 2.72, 19.749], [6.041, 9.058, 23.835], [0.786, 0.547, 18.045], [4.288, 1.408, 21.825], [0.998, 1.229, 11.95], [9.542, 5.247, 22.305], [4.292, 2.662, 23.409], [0.792, 7.91, 23.407], [2.882, 4.15, 18.383], [7.79, 7.911, 23.407], [3.84, 0.168, 18.074], [0.916, 6.483, 19.612], [9.469, 0.218, 20.231], [7.79, 1.411, 21.824], [0.792, 2.66, 23.408], [0.541, 1.568, 19.726], [2.542, 9.059, 23.839], [5.845, 0.207, 20.021], [0.793, 4.132, 22.019], [0.787, 1.41, 21.823], [2.542, 3.81, 23.837], [9.54, 6.615, 23.777], [7.789, 6.661, 21.822], [1.99, 8.57, 16.765], [1.833, 9.371, 18.53], [6.04, 6.617, 23.777], [9.542, 3.806, 23.83], [5.678, 7.915, 18.554], [2.544, 10.497, 22.31], [6.01, 6.352, 16.664], [6.041, 1.368, 23.78], [6.041, 5.247, 22.306], [2.756, 7.831, 19.524], [7.432, 5.924, 18.066], [7.678, 4.486, 19.432], [4.038, 1.48, 19.728], [7.791, 9.384, 22.019], [6.041, 10.497, 22.31], [9.542, 9.055, 23.83], [6.042, 3.809, 23.834], [7.8, 1.422, 19.612], [4.289, 6.658, 21.82], [7.689, 3.269, 17.759], [7.502, 0.172, 17.997], [9.416, 2.764, 19.521], [6.074, 5.529, 20.263], [4.291, 4.132, 22.02], [4.291, 7.909, 23.407], [6.227, 4.473, 15.876], [1.534, 5.02, 14.86], [7.792, 2.662, 23.408], [7.484, 0.229, 15.631], [3.76, 1.934, 16.257], [4.291, 9.382, 22.02], [2.662, 5.368, 20.169], [1.948, 6.763, 15.806], [4.418, 6.672, 19.688], [9.543, 10.497, 22.308], [0.795, 9.383, 22.021], [2.542, 5.247, 22.307], [7.791, 4.133, 22.018], [0.349, 2.25, 14.693], [7.04, 0.321, 13.818], [6.539, 2.877, 19.991], [4.395, 5.532, 18.072], [5.904, 9.538, 16.079], [9.542, 1.365, 23.78], [0.79, 6.658, 21.823], [1.423, 5.611, 17.819], [2.138, 3.049, 16.896], [4.765, 5.044, 13.748], [3.143, 0.453, 15.23], [1.817, 3.276, 13.958], [8.312, 2.365, 12.954], [5.653, 9.832, 18.023], [10.211, 6.872, 16.009], [4.374, 2.757, 18.237], [4.765, 9.992, 13.655], [0.197, 8.225, 19.087], [10.007, 3.406, 11.742], [8.264, 7.908, 19.55], [10.24, 3.976, 16.408], [7.52, 7.108, 15.519], [4.136, 6.589, 15.632], [5.855, 1.812, 16.251], [0.867, 10.349, 15.27], [9.543, 5.575, 20.048]]}, "structure_after_r2SCAN": {"cell_angstrom": [10.5, 10.5, 29.0], "elements": "O O O O Si O O Si O O O Si O O Si O O Si O O O O O O O O O O Si O Si O Si O O Si O Si O O O O Si O Si O O Si O O Si Si Si O O Si O O O O O Si Si O Si Si O Si Si Si O O O O O O O O O O Hf Hf Hf Hf Hf O Hf O O Hf Hf O O O O O O O O Hf O O O Hf Hf O Hf O O Hf Hf O Hf O O Hf O O O O O O Hf O O Hf Hf Hf O O Hf Hf Hf O Hf O O O O O O O O O O Sr O Sn Sr Sn O O Sr O O Sr Sr O O O Sr O", "tags": "010000101011000010001100101101100111011101101010101010001111111000110110212121212221211122121222221122121221111222212111122112112111222211111221111111111111111111", "positions_angstrom": [[1.927, 1.31, 7.557], [6.795, 9.115, 11.448], [3.949, 4.829, 5.786], [0.362, 1.265, 5.436], [1.901, 1.433, 5.924], [4.692, 8.739, 5.302], [6.098, 6.673, 11.754], [2.369, 4.428, 5.916], [9.249, 0.075, 11.67], [0.579, 6.617, 7.36], [9.652, 7.822, 13.588], [7.14, 5.348, 11.525], [9.398, 4.539, 7.137], [5.057, 4.369, 7.987], [8.849, 8.543, 5.982], [2.846, 0.21, 5.41], [4.495, 0.776, 11.766], [0.757, 1.27, 8.674], [10.086, 7.746, 5.26], [2.122, 8.178, 5.781], [9.178, 9.399, 15.609], [0.666, 6.508, 11.841], [7.41, 8.107, 5.349], [7.438, 3.297, 8.362], [5.18, 2.611, 9.848], [5.612, 6.641, 6.596], [4.91, 8.114, 9.706], [0.892, 9.146, 12.051], [5.364, 5.053, 6.556], [8.659, 5.823, 11.335], [7.105, 3.163, 16.267], [6.166, 9.104, 7.42], [8.04, 3.655, 6.885], [2.265, 3.512, 11.946], [0.067, 5.216, 9.482], [8.633, 8.265, 9.1], [9.86, 1.13, 7.869], [9.203, 7.779, 15.19], [8.293, 2.46, 15.38], [0.962, 2.545, 9.648], [2.357, 2.89, 5.362], [8.292, 9.799, 9.458], [6.238, 7.82, 10.602], [6.804, 4.389, 6.075], [0.937, 2.792, 11.273], [1.598, 4.3, 7.372], [3.896, 3.15, 14.504], [5.981, 8.136, 6.112], [7.009, 1.173, 10.91], [1.528, 5.65, 5.161], [5.356, 1.148, 10.519], [9.491, 1.085, 6.282], [6.046, 3.721, 9.091], [8.904, 10.156, 5.83], [3.611, 9.394, 7.608], [0.962, 7.053, 5.843], [6.917, 4.386, 12.758], [9.858, 7.685, 9.969], [7.336, 7.38, 9.507], [0.718, 10.466, 9.689], [6.513, 4.808, 10.157], [7.83, 10.291, 10.922], [0.618, 7.764, 12.878], [8.875, 8.168, 7.556], [4.966, 9.235, 8.499], [0.256, 5.11, 7.875], [1.8, 7.824, 13.988], [10.073, 6.211, 10.668], [3.306, 9.262, 6.008], [0.359, 10.44, 11.274], [5.245, 0.118, 9.262], [8.444, 2.309, 6.062], [2.734, 6.759, 23.688], [2.608, 0.31, 20.112], [2.73, 1.509, 23.69], [2.47, 2.845, 19.654], [6.232, 9.199, 23.746], [0.981, 0.655, 17.946], [4.479, 1.549, 21.736], [1.03, 1.248, 11.934], [9.732, 5.388, 22.216], [4.482, 2.802, 23.32], [0.983, 8.051, 23.318], [3.078, 4.269, 18.291], [7.981, 8.052, 23.318], [4.032, 0.296, 17.995], [1.113, 6.61, 19.52], [9.667, 0.34, 20.142], [7.981, 1.552, 21.735], [0.982, 2.801, 23.319], [0.743, 1.676, 19.627], [2.733, 9.199, 23.75], [6.037, 0.342, 19.938], [0.984, 4.273, 21.93], [0.978, 1.55, 21.734], [2.732, 3.95, 23.748], [9.731, 6.756, 23.688], [7.979, 6.801, 21.733], [2.166, 8.677, 16.667], [2.025, 9.477, 18.431], [6.23, 6.758, 23.688], [9.732, 3.947, 23.741], [5.854, 8.057, 18.507], [2.734, 10.638, 22.221], [6.181, 6.45, 16.58], [6.232, 1.509, 23.69], [6.232, 5.388, 22.217], [2.936, 7.949, 19.441], [7.609, 6.07, 17.985], [7.875, 4.635, 19.342], [4.216, 1.61, 19.642], [7.982, 9.524, 21.93], [6.232, 10.638, 22.22], [9.733, 9.196, 23.741], [6.233, 3.95, 23.745], [8.014, 1.558, 19.525], [4.48, 6.799, 21.731], [7.888, 3.405, 17.668], [7.711, 0.259, 17.936], [9.632, 2.879, 19.421], [6.26, 5.658, 20.177], [4.482, 4.272, 21.931], [4.482, 8.05, 23.318], [6.393, 4.569, 15.806], [1.79, 5.116, 14.752], [7.982, 2.802, 23.319], [7.675, 0.315, 15.577], [3.947, 2.023, 16.183], [4.482, 9.522, 21.931], [2.852, 5.49, 20.078], [2.143, 6.861, 15.732], [4.608, 6.796, 19.603], [9.734, 10.637, 22.218], [0.986, 9.524, 21.932], [2.732, 5.387, 22.218], [7.982, 4.274, 21.929], [0.54, 2.348, 14.673], [7.206, 0.352, 13.774], [6.763, 3.012, 19.908], [4.59, 5.659, 17.988], [6.097, 9.627, 16.035], [9.732, 1.505, 23.691], [0.981, 6.798, 21.734], [1.624, 5.742, 17.717], [2.347, 3.171, 16.806], [4.852, 5.15, 13.68], [3.32, 0.534, 15.186], [2.001, 3.338, 13.898], [8.366, 2.425, 12.866], [5.842, 9.964, 17.965], [10.368, 6.913, 15.92], [4.577, 2.89, 18.172], [4.928, 9.983, 13.647], [0.391, 8.344, 18.985], [10.129, 3.497, 11.782], [8.467, 8.084, 19.43], [10.408, 4.141, 16.283], [7.68, 7.201, 15.428], [4.3, 6.713, 15.558], [6.038, 1.906, 16.21], [1.04, 10.454, 15.188], [9.74, 5.706, 19.955]]}, "run_times": ["melt and quench of 2 cells with the learned potential PET-MAD, 64 runs (162 atoms): 2,131 to 4,715 s each on 4 vCPUs (AMD EPYC, Intel Xeon).", "r²SCAN relaxation, 127 runs (162 atoms): 116 to 2,075 s each on 16 vCPUs (AMD EPYC, Intel Xeon).", "HSE06 single point, 3 runs (162 atoms): 518 to 958 s each on 16 vCPUs (AMD EPYC)."]}